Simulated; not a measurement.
{"formula": "FeAgSb6", "space_group": "C2/m", "property": "Bader charges", "method": {"name": "r²SCAN+rVV10, with Bader's analysis of the density", "program": "our DFT code", "known_error": "In our tests on over 100 crystals, our DFT code's and VASP's mean charges of an element differed by 0.01 e in the median, and by about 0.3 e at most, in perchlorates, where our DFT code's match a calculation with all the electrons."}, "notes": ["A Bader charge is not an oxidation state: in a salt it's usually smaller, and in an alloy it also counts how the atoms share the space.", "Our own script averages the atoms' charges, and gives any maximum of the density on a bond between two like atoms of a non-metal or metalloid to those atoms.", "Electrons between the atoms, as in an electride, count as an atom's unless the density has a maximum there.", "The values leave out spin–orbit coupling.", "The remaining notes are on the crystal's structure and ground state.", "r²SCAN puts the magnetic metals Cr, Fe and Co too low in energy beside many of their compounds, so one that has been made can seem unstable, most of all where that element is among its competing phases.", "r²SCAN+rVV10 can give a metal moments that are too large, or that the real one lacks, and can choose the wrong order."], "structure": {"cell": {"a": 13.175, "b": 9.257, "c": 9.393, "beta": 134.16}, "sites": [["Fe", "4e", 0.25, 0.25, 0], ["Ag", "4f", 0.25, 0.25, 0.5], ["Sb", "4i", 0.1387, 0, 0.2888], ["Sb", "4i", 0.176, 0, 0.0194], ["Sb", "8j", 0.0164, 0.3441, 0.8599], ["Sb", "8j", 0.1527, 0.1591, 0.6702]], "relaxed_in": "r²SCAN+rVV10", "starting_structure": "a calculated one from the Alexandria database"}, "values": {"mean_charges_e": {"Fe": -0.07, "Ag": -0.23, "Sb": 0.05}, "mean_basin_volumes_Å3": {"Fe": 13.6, "Ag": 20.7, "Sb": 28.3}}, "ground_state": {"method": "r²SCAN+rVV10", "program": "our DFT code", "energy_above_hull_meV_per_atom": 95, "magnetic_order": "ferromagnetic"}, "run_times": {"this_property": ["Our DFT code, r²SCAN+rVV10 single point with Bader charges (16 atoms, 6×6×6 k-mesh, spin-polarised): 2.6 min on 16 vCPUs (AMD EPYC)."]}}